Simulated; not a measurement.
{"material": "Al0.67Sc0.33N with P on 2.08% of the anion sites, stress-free", "series": ["Wurtzites with 1 P on anion sites, in a cell of 48 formula units, stress-free: the host changes", "Al0.67Sc0.33N with n P on anion sites, in a cell of 48 formula units, stress-free: the number n changes"], "method": "Plane-wave PAW DFT in our DFT code, with static nuclei, in a neutral periodic cell of 48 formula units, Al32Sc16PN47. Structures were searched with the learned potential PET-MAD, which also proposed the steps, and relaxed on r²SCAN+rVV10's forces at the k-point (¼, ¼, ¼). Values in r²SCAN, PBEsol and LDA are each relaxed again in that functional, on its own lattice, and HSE06's are single points on the r²SCAN+rVV10 structures. Energies, gaps and charges are taken on four k-points that include Γ, after a search for lower electronic states, which also tries spin in the main method, and in the others if the gap is narrow. A gap is between the last filled and the first empty level there, a defect's included. The smooth cutoff is centred at 570 eV, or 510 eV in HSE06. The cell's size and c/a are free, and it keeps its hexagonal or cubic shape. The cations are in one fixed quasi-random arrangement. Coordinations are Hoppe's effective ones, with their weighted bond lengths. PET-MAD tried each compensating vacancy or guest anion on each site in turn, separately in each stress-free phase. The layered structure is the wurtzite's own cell, relaxed with each column's mean buckling held at zero, so it needn't be a minimum. Rock salt and zinc blende have a quasi-random arrangement of their own. Two cells' levels are lined up by the mean electrostatic potential at their N atoms. There is no vibrational, surface or interface energy.", "known_errors": ["The checks against measurements give mean differences, for r²SCAN+rVV10 unless another method is named. Our marks were set beforehand. A value's is in brackets, and changes between compositions or stresses have to be within 50% of their size, with 80% going the right way.", "The lattice constant a, against AlScN and GaScN films: 0.8% off on 13 values (mark 1%); the changes are 31% off; 9 of 9 go the right way. This met our marks.", "The ratio c/a, against AlScN, AlBN, GaScN and ZnMgO films: 0.9% off on 20 values (mark 1.5%); the changes are 33% off; 12 of 12 go the right way. This met our marks.", "The HSE06 gap, against AlScN, AlBN, AlYN and ZnMgO films: 12% off on 13 values (mark 10%); the changes are 39% off; 7 of 8 go the right way. This missed our marks.", "The dopant's share past which rock salt is lower than wurtzite, against where it first appears in films: 33% off on 4 values (mark 25%). This missed our marks. It's 49% against 35 to 40% in AlScN, 37% against 58% in ZnMgO, and 19% against 30% in AlCrN.", "Other dopants weren't checked, nor the effects of vacancies or strain.", "VASP's r²SCAN+rVV10 differs by 1% on 7 energies (of 339 meV per formula unit on average).", "In undoped crystals, on 33 energies (of 350 meV per formula unit on average), the differences from the RPA are 3% for r²SCAN+rVV10, 5% for r²SCAN, 9% for PBEsol, 6% for LDA and 4% for HSE06.", "A doped cell's stress-free phases are searched twice, the second time harder. So a lower form may remain.", "Another quasi-random arrangement of the dopants changed 36 energies between phases by 5% on average, and 27 meV per formula unit at most."], "energy_over_the_wurtzite_phase_meV_per_formula_unit": {"layered hexagonal (held flat)": {"r²SCAN+rVV10": 116.0, "r²SCAN": 125.8, "PBEsol": 79.9, "LDA": 72.4, "HSE06": 115.1, "methods_agree_on_the_sign": "yes"}, "rock salt": {"r²SCAN+rVV10": 150.5, "r²SCAN": 194.7, "PBEsol": 71.6, "LDA": 50.7, "HSE06": 158.7, "methods_agree_on_the_sign": "yes"}, "zinc blende": {"r²SCAN+rVV10": 104.7, "r²SCAN": 103.0, "PBEsol": 100.2, "LDA": 105.1, "HSE06": 107.5, "methods_agree_on_the_sign": "yes"}}, "lowest_of_these": {"r²SCAN+rVV10": "wurtzite", "r²SCAN": "wurtzite", "PBEsol": "wurtzite", "LDA": "wurtzite", "HSE06": "wurtzite"}, "changes": {"from": "AlN with Sc on 33.3% of the cation sites, stress-free", "the layered hexagonal (held flat) phase's energy over the wurtzite phase's, in meV per formula unit": {"r²SCAN+rVV10": 40.4, "r²SCAN": 39.5, "PBEsol": 39.2, "LDA": 41.4, "HSE06": 41.0, "methods_agree_on_the_sign": "yes"}, "the rock salt phase's energy over the wurtzite phase's, in meV per formula unit": {"r²SCAN+rVV10": 48.6, "r²SCAN": 47.3, "PBEsol": 45.2, "LDA": 47.4, "HSE06": 49.7, "methods_agree_on_the_sign": "yes"}, "the zinc blende phase's energy over the wurtzite phase's, in meV per formula unit": {"r²SCAN+rVV10": 1.1, "r²SCAN": 0.9, "PBEsol": 1.3, "LDA": 1.9, "HSE06": 0.6, "methods_agree_on_the_sign": "too close to tell"}, "the wurtzite phase's gap, in eV": {"r²SCAN+rVV10": -0.62, "r²SCAN": -0.64, "PBEsol": -0.57, "LDA": -0.59, "HSE06": -0.73, "methods_agree_on_the_sign": "yes"}, "the wurtzite phase's last filled and first empty levels, in eV": {"HSE06": [0.53, -0.2]}}, "phases": {"wurtzite": {"search": "PET-MAD relaxed 91 starts, of which 91 kept this phase, and r²SCAN+rVV10 refined 8.", "r²SCAN+rVV10": {"a_A": 3.28, "c_A": 5.002, "c_over_a": 1.525, "mean_u": 0.3967, "least_and_most_buckling_of_a_column_A": [0.12, 0.63], "volume_per_cation_site_A3": 23.31, "by_element": {"Al": {"coordination": 3.9, "bond_A": 1.908, "bader_charge_e": 2.49}, "Sc": {"coordination": 4.0, "bond_A": 2.084, "bader_charge_e": 1.88}, "N": {"coordination": 3.8, "bond_A": 1.947, "bader_charge_e": -2.29}, "P": {"coordination": 4.1, "bond_A": 2.327, "bader_charge_e": -2.21}}}, "r²SCAN": {"a_A": 3.283, "c_A": 5.02}, "PBEsol": {"a_A": 3.286, "c_A": 4.984}, "LDA": {"a_A": 3.263, "c_A": 4.93}, "gap_eV": {"r²SCAN+rVV10": 3.08, "r²SCAN": 3.11, "PBEsol": 2.62, "LDA": 2.55, "HSE06": 3.85}, "lowest_sites_found": [{"what": "P", "bonded_sites": ["Al", "Al", "Al", "Sc"]}]}, "layered hexagonal (held flat)": {"r²SCAN+rVV10": {"a_A": 3.437, "c_A": 4.336, "c_over_a": 1.262, "mean_u": 0.5, "least_and_most_buckling_of_a_column_A": [0.0, 0.0], "volume_per_cation_site_A3": 22.18, "by_element": {"Al": {"coordination": 4.4, "bond_A": 1.971, "bader_charge_e": 2.51}, "Sc": {"coordination": 4.8, "bond_A": 2.116, "bader_charge_e": 1.88}, "N": {"coordination": 4.4, "bond_A": 2.01, "bader_charge_e": -2.3}, "P": {"coordination": 5.0, "bond_A": 2.278, "bader_charge_e": -2.18}}}, "r²SCAN": {"a_A": 3.441, "c_A": 4.345}, "PBEsol": {"a_A": 3.443, "c_A": 4.321}, "LDA": {"a_A": 3.417, "c_A": 4.279}, "gap_eV": {"r²SCAN+rVV10": 1.57, "r²SCAN": 1.6, "PBEsol": 1.16, "LDA": 1.05, "HSE06": 2.38}, "last_filled_and_first_empty_levels'_shifts_from_the_wurtzite_phase_eV": {"HSE06": [1.08, -0.39]}}, "rock salt": {"search": "PET-MAD relaxed 91 starts, of which 91 kept this phase, and r²SCAN+rVV10 refined 18.", "r²SCAN+rVV10": {"a_A": 4.238, "volume_per_cation_site_A3": 19.04, "by_element": {"Al": {"coordination": 5.7, "bond_A": 2.064, "bader_charge_e": 2.52}, "Sc": {"coordination": 5.8, "bond_A": 2.174, "bader_charge_e": 1.89}, "N": {"coordination": 5.7, "bond_A": 2.094, "bader_charge_e": -2.31}, "P": {"coordination": 5.7, "bond_A": 2.313, "bader_charge_e": -2.24}}}, "r²SCAN": {"a_A": 4.245}, "PBEsol": {"a_A": 4.236}, "LDA": {"a_A": 4.2}, "gap_eV": {"r²SCAN+rVV10": 1.61, "r²SCAN": 1.64, "PBEsol": 1.13, "LDA": 1.05, "HSE06": 2.36}, "last_filled_and_first_empty_levels'_shifts_from_the_wurtzite_phase_eV": {"HSE06": [0.75, -0.73]}, "lowest_sites_found": [{"what": "P", "bonded_sites": ["Al", "Al", "Al", "Al", "Sc", "Sc"]}]}, "zinc blende": {"search": "PET-MAD relaxed 91 starts, of which 91 kept this phase, and r²SCAN+rVV10 refined 6.", "r²SCAN+rVV10": {"a_A": 4.552, "volume_per_cation_site_A3": 23.58, "by_element": {"Al": {"coordination": 3.9, "bond_A": 1.912, "bader_charge_e": 2.48}, "Sc": {"coordination": 4.0, "bond_A": 2.079, "bader_charge_e": 1.87}, "N": {"coordination": 3.8, "bond_A": 1.951, "bader_charge_e": -2.27}, "P": {"coordination": 4.0, "bond_A": 2.271, "bader_charge_e": -2.34}}}, "r²SCAN": {"a_A": 4.559}, "PBEsol": {"a_A": 4.553}, "LDA": {"a_A": 4.516}, "gap_eV": {"r²SCAN+rVV10": 2.7, "r²SCAN": 2.74, "PBEsol": 2.25, "LDA": 2.22, "HSE06": 3.32}, "last_filled_and_first_empty_levels'_shifts_from_the_wurtzite_phase_eV": {"HSE06": [-0.09, -0.62]}, "lowest_sites_found": [{"what": "P", "bonded_sites": ["Al", "Al", "Al", "Al"]}]}}, "r²SCAN+rVV10_structure_of_the_wurtzite_phase": {"cell_A": [[9.841, 0.0, 0.0], [0.0, 11.363, 0.0], [0.0, 0.0, 10.005]], "fractional_positions": {"Al": "0.9982 0.0096 0.0008; 0.1648 0.2464 0.0008; 0.9975 0.1613 0.2517; 0.9922 0.0078 0.5058; 0.1482 0.2573 0.5037; 0.9937 0.1704 0.7547; 0.1610 0.4152 0.7563; 0.9897 0.6683 0.2612; 0.1380 0.9141 0.2627; 0.9892 0.4959 0.5125; 0.9948 0.6690 0.7469; 0.1534 0.9184 0.7434; 0.3307 0.1904 0.2709; 0.5086 0.4122 0.2606; 0.5137 0.2511 0.5012; 0.3390 0.4967 0.0093; 0.5072 0.7451 0.9993; 0.5346 0.9067 0.2674; 0.5157 0.7459 0.5078; 0.5119 0.9084 0.7406; 0.8308 0.2451 0.0009; 0.6697 0.1610 0.2596; 0.6772 0.9989 0.5069; 0.8323 0.2480 0.5067; 0.6735 0.1643 0.7501; 0.8305 0.4118 0.7527; 0.6608 0.4953 0.9995; 0.8388 0.9205 0.2596; 0.6775 0.5008 0.5083; 0.8301 0.7511 0.5093; 0.6743 0.6659 0.7538; 0.8381 0.9224 0.7494", "Sc": "0.1570 0.4182 0.2392; 0.9934 0.4986 0.9834; 0.1600 0.7567 0.0048; 0.1583 0.7496 0.4908; 0.3333 0.9975 0.9516; 0.4966 0.2515 0.0022; 0.3376 0.9971 0.4824; 0.3279 0.1722 0.7221; 0.5050 0.4186 0.7418; 0.3422 0.6744 0.2415; 0.3315 0.4949 0.4882; 0.3329 0.6687 0.7502; 0.6674 0.9989 0.9985; 0.8304 0.4087 0.2488; 0.8331 0.7570 0.9922; 0.6777 0.6622 0.2479", "N": "0.9939 0.0020 0.1940; 0.1615 0.2396 0.1942; 0.9934 0.1678 0.4435; 0.1430 0.4154 0.4464; 0.9966 0.0088 0.6934; 0.1418 0.2597 0.6917; 0.9982 0.1723 0.9458; 0.1788 0.4109 0.9541; 0.9882 0.5162 0.1895; 0.1490 0.7531 0.2215; 0.9791 0.6556 0.4529; 0.1461 0.9268 0.4495; 0.9959 0.4997 0.7097; 0.1523 0.7557 0.7006; 0.9993 0.6693 0.9327; 0.1467 0.9256 0.9326; 0.5037 0.2499 0.2168; 0.3291 0.1896 0.4649; 0.5210 0.4132 0.4540; 0.3346 0.9844 0.7040; 0.5186 0.2435 0.6897; 0.3211 0.1762 0.9299; 0.4972 0.4254 0.9478; 0.3471 0.4910 0.2078; 0.5180 0.7604 0.1876; 0.3500 0.6755 0.4530; 0.5268 0.9062 0.4553; 0.3174 0.4936 0.6951; 0.5178 0.7470 0.6946; 0.3404 0.6615 0.9696; 0.5085 0.8970 0.9277; 0.6784 0.9999 0.2099; 0.8324 0.2326 0.1913; 0.6718 0.1622 0.4498; 0.8322 0.4111 0.4593; 0.6725 0.0004 0.6975; 0.8325 0.2485 0.6966; 0.6726 0.1704 0.9385; 0.8153 0.4051 0.9445; 0.6569 0.4893 0.1885; 0.8460 0.7631 0.2013; 0.6738 0.6631 0.4561; 0.8377 0.9164 0.4523; 0.6844 0.5077 0.6960; 0.8333 0.7557 0.7026; 0.6611 0.6558 0.9456; 0.8459 0.9301 0.9361", "P": "0.3402 0.9989 0.2056"}}, "run_times": ["one phase's search with PET-MAD, and its r²SCAN+rVV10 relaxations in our DFT code, 6 runs (96 atoms): 398 to 957 s each on 8 vCPUs (AMD EPYC 9755, Intel Xeon).", "one route's r²SCAN+rVV10 relaxations and elastic bands in our DFT code, with starts and steps from PET-MAD (96 atoms): 589 s on 8 vCPUs (AMD EPYC 9755).", "r²SCAN+rVV10 single points in our DFT code, with a search for lower electronic states and Bader charges (96 atoms): 659 s on 8 vCPUs (AMD EPYC 9755).", "the phases, bands and saddle relaxed again in r²SCAN, in our DFT code, with steps from PET-MAD (96 atoms): 655 s on 8 vCPUs (AMD EPYC 9755).", "r²SCAN single points in our DFT code, with a search for lower electronic states (96 atoms): 360 s on 8 vCPUs (AMD EPYC 9755).", "the phases, bands and saddle relaxed again in PBEsol, in our DFT code, with steps from PET-MAD (96 atoms): 327 s on 8 vCPUs (AMD EPYC 9755).", "PBEsol single points in our DFT code, with a search for lower electronic states (96 atoms): 89 s on 8 vCPUs (AMD EPYC 9755).", "the phases, bands and saddle relaxed again in LDA, in our DFT code, with steps from PET-MAD (96 atoms): 404 s on 8 vCPUs (AMD EPYC 9755).", "LDA single points in our DFT code, with a search for lower electronic states (96 atoms): 81 s on 8 vCPUs (AMD EPYC 9755).", "HSE06 single points in our DFT code, with a search for lower electronic states (96 atoms): 36 s on one H100."]}